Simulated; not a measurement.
{"formula": "LaPt2", "space_group": "Fd-3m", "property": "magnetic order and moments", "units": {"net spin moment": "μB per formula unit"}, "notes": ["The measured volume is a single paper's, mostly at room temperature, and other papers' can differ from it by 1 or 2%.", "A ground state's magnetic order is among collinear orders.", "A ground state's net spin moment is of the spins alone.", "A hybrid's magnetic order is among a few collinear orders from r²SCAN's search.", "The starting structure is a measured one from the Crystallography Open Database, with 6 atoms in the primitive cell.", "Each ground state has the lowest of a few collinear magnetic orders, which needn't be the real crystal's.", "A method without structure_from relaxed the crystal itself. Its time sums all of its runs on this crystal, with any search of magnetic orders. A method with structure_from starts from that ground state, whose runs its time leaves out, and so does one with relaxed_again_from, which then relaxes the crystal by its own method. Runs on elements and free atoms, which many crystals share, are mostly left out too. Machines differ, so like runs' times can differ severalfold. K-points are counted before symmetry."], "calculated": {"the local density approximation": [{"method": "LDA", "program": "our DFT code", "values": {"magnetic order": "none", "net spin moment": 0.0}, "volume_above_measured_percent": -3.3, "vCPU_hours": 0.033, "longest_run": "Our DFT code, LDA relaxation (6 atoms, 7×7×7 k-mesh, 5 steps): 5 s on 4 vCPUs (AMD EPYC)"}], "GGAs": [{"method": "AM05", "program": "VASP 6.6.1", "values": {"magnetic order": "none", "net spin moment": 0.0}, "volume_above_measured_percent": -1.9}, {"method": "BLYP", "program": "our DFT code", "values": {"magnetic order": "none", "net spin moment": 0.0}, "volume_above_measured_percent": 9.8, "vCPU_hours": 0.033, "longest_run": "Our DFT code, BLYP relaxation (6 atoms, 7×7×7 k-mesh, 4 steps): 6 s on 4 vCPUs (AMD EPYC)"}, {"method": "PBE", "program": "VASP 6.6.1", "values": {"magnetic order": "none", "net spin moment": 0.0}, "volume_above_measured_percent": 3.2}, {"method": "PBE", "program": "our DFT code", "values": {"magnetic order": "none", "net spin moment": 0.0}, "volume_above_measured_percent": 3.2, "vCPU_hours": 0.041, "longest_run": "Our DFT code, PBE single point with band energies (6 atoms, 7×7×7 k-mesh, bands at 72 k-points): 11 s on 4 vCPUs (AMD EPYC)"}, {"method": "PBEsol", "program": "our DFT code", "values": {"magnetic order": "none", "net spin moment": 0.0}, "volume_above_measured_percent": -1.2, "vCPU_hours": 0.03, "longest_run": "Our DFT code, PBEsol relaxation (6 atoms, 7×7×7 k-mesh, 5 steps): 5 s on 4 vCPUs (AMD EPYC)"}, {"method": "PBEsol", "program": "VASP 6.6.1", "values": {"magnetic order": "none", "net spin moment": 0.0}, "volume_above_measured_percent": -1.4}, {"method": "revPBE", "program": "our DFT code", "values": {"magnetic order": "none", "net spin moment": 0.0}, "volume_above_measured_percent": 4.8, "vCPU_hours": 0.034, "longest_run": "Our DFT code, revPBE relaxation (6 atoms, 7×7×7 k-mesh, 5 steps): 6 s on 4 vCPUs (AMD EPYC)"}, {"method": "RPBE", "program": "our DFT code", "values": {"magnetic order": "none", "net spin moment": 0.0}, "volume_above_measured_percent": 5.4, "vCPU_hours": 0.033, "longest_run": "Our DFT code, RPBE relaxation (6 atoms, 7×7×7 k-mesh, 6 steps): 6 s on 4 vCPUs (AMD EPYC)"}], "GGAs with dispersion forces": [{"method": "BEEF-vdW", "program": "VASP 6.6.1", "values": {"magnetic order": "none", "net spin moment": 0.0}, "volume_above_measured_percent": 5.3}, {"method": "optB86b-vdW", "program": "VASP 6.6.1", "values": {"magnetic order": "none", "net spin moment": 0.0}, "volume_above_measured_percent": 0.9}, {"method": "optB88-vdW", "program": "VASP 6.6.1", "values": {"magnetic order": "none", "net spin moment": 0.0}, "volume_above_measured_percent": 3.3}, {"method": "PBE+D3", "program": "our DFT code", "values": {"magnetic order": "none", "net spin moment": 0.0}, "volume_above_measured_percent": -0.4, "vCPU_hours": 0.038, "longest_run": "Our DFT code, PBE+D3 single point with band energies (6 atoms, 7×7×7 k-mesh, bands at 72 k-points): 10 s on 4 vCPUs (AMD EPYC)"}, {"method": "rev-vdW-DF2", "program": "VASP 6.6.1", "values": {"magnetic order": "none", "net spin moment": 0.0}, "volume_above_measured_percent": 1.2}, {"method": "revPBE+D3", "program": "our DFT code", "values": {"magnetic order": "none", "net spin moment": 0.0}, "volume_above_measured_percent": -1.9, "vCPU_hours": 0.034, "longest_run": "Our DFT code, revPBE+D3 relaxation (6 atoms, 7×7×7 k-mesh, 5 steps): 5 s on 4 vCPUs (AMD EPYC)"}, {"method": "rVV10", "program": "VASP 6.6.1", "values": {"magnetic order": "none", "net spin moment": 0.0}, "volume_above_measured_percent": 6.7}, {"method": "vdW-DF-cx", "program": "VASP 6.6.1", "values": {"magnetic order": "none", "net spin moment": 0.0}, "volume_above_measured_percent": -0.7}, {"method": "vdW-DF2", "program": "VASP 6.6.1", "values": {"magnetic order": "none", "net spin moment": 0.0}, "volume_above_measured_percent": 14.2}, {"method": "vdW-DF3-opt2", "program": "VASP 6.6.1", "values": {"magnetic order": "none", "net spin moment": 0.0}, "volume_above_measured_percent": 0.8}], "meta-GGAs": [{"method": "LAK", "program": "VASP 6.6.1", "values": {"magnetic order": "none", "net spin moment": 0.0}, "volume_above_measured_percent": 6.6}, {"method": "MS2", "program": "VASP 6.6.1", "values": {"magnetic order": "none", "net spin moment": 0.0}, "volume_above_measured_percent": -1.5}, {"method": "revTPSS", "program": "VASP 6.6.1", "values": {"magnetic order": "none", "net spin moment": 0.0}, "volume_above_measured_percent": -1.0}, {"method": "r²SCAN", "program": "our DFT code", "values": {"magnetic order": "none", "net spin moment": 0.0}, "volume_above_measured_percent": 1.6, "vCPU_hours": 0.066, "longest_run": "Our DFT code, r²SCAN single point with band energies (6 atoms, 7×7×7 k-mesh, bands at 233 k-points): 10 s on 4 vCPUs (AMD EPYC)"}, {"method": "r²SCAN", "program": "VASP 6.6.1", "values": {"magnetic order": "none", "net spin moment": 0.0}, "volume_above_measured_percent": 1.4}, {"method": "r²SCAN", "program": "ABINIT 10.8.3", "values": {"magnetic order": "none", "net spin moment": 0.0}, "volume_above_measured_percent": 2.2}, {"method": "r²SCAN+D3", "program": "our DFT code", "values": {"magnetic order": "none", "net spin moment": 0.0}, "volume_above_measured_percent": 0.0, "vCPU_hours": 0.062, "longest_run": "Our DFT code, r²SCAN+D3 single point with band energies (6 atoms, 7×7×7 k-mesh, bands at 72 k-points): 12 s on 4 vCPUs (AMD EPYC)"}, {"method": "r²SCAN+D4", "program": "our DFT code", "values": {"magnetic order": "none", "net spin moment": 0.0}, "volume_above_measured_percent": 0.7, "vCPU_hours": 0.057, "longest_run": "Our DFT code, r²SCAN+D4 single point with band energies (6 atoms, 7×7×7 k-mesh, bands at 233 k-points): 10 s on 4 vCPUs (AMD EPYC)"}, {"method": "r²SCAN+rVV10", "program": "our DFT code", "values": {"magnetic order": "none", "net spin moment": 0.0}, "volume_above_measured_percent": 0.3, "vCPU_hours": 0.099, "longest_run": "Our DFT code, r²SCAN+rVV10 single point with band energies (6 atoms, 7×7×7 k-mesh, bands at 72 k-points): 12 s on 4 vCPUs (AMD EPYC)"}, {"method": "SCAN", "program": "VASP 6.6.1", "values": {"magnetic order": "none", "net spin moment": 0.0}, "volume_above_measured_percent": -1.1}], "hybrid functionals": [{"method": "B3LYP", "program": "our DFT code", "values": {"magnetic order": "none", "net spin moment": 0.0}, "volume_above_measured_percent": 6.7, "vCPU_hours": 1.3, "longest_run": "Our DFT code, B3LYP relaxation (6 atoms, 5×5×5 k-mesh, 5 steps): 2.4 min on 16 vCPUs (AMD EPYC)"}, {"method": "HSE06", "program": "our DFT code", "values": {"magnetic order": "none", "net spin moment": 0.0}, "volume_above_measured_percent": 0.9, "vCPU_hours": 0.86, "longest_run": "Our DFT code, HSE06 relaxation (6 atoms, 5×5×5 k-mesh, 4 steps): 55 s on 16 vCPUs (AMD EPYC)"}, {"method": "HSE06", "program": "VASP 6.6.1", "qualified_as": {"magnetic order": "with moments that are too faint to trust"}, "values": {"magnetic order": "ferromagnetic", "net spin moment": 0.14}, "volume_above_measured_percent": 1.1}, {"method": "HSE06+D3", "program": "our DFT code", "values": {"magnetic order": "none", "net spin moment": 0.0}, "volume_above_measured_percent": -4.0, "vCPU_hours": 0.97, "longest_run": "Our DFT code, HSE06+D3 relaxation (6 atoms, 5×5×5 k-mesh, 5 steps): 95 s on 16 vCPUs (AMD EPYC)"}, {"method": "HSEsol", "program": "our DFT code", "values": {"magnetic order": "none", "net spin moment": 0.0}, "volume_above_measured_percent": -1.8, "vCPU_hours": 0.88, "longest_run": "Our DFT code, HSEsol relaxation (6 atoms, 5×5×5 k-mesh, 5 steps): 78 s on 16 vCPUs (Intel Xeon)"}, {"method": "PBE0", "program": "our DFT code", "values": {"magnetic order": "none", "net spin moment": 0.0}, "volume_above_measured_percent": 1.0, "vCPU_hours": 1.3, "longest_run": "Our DFT code, PBE0 single point (6 atoms, 5×5×5 k-mesh, spin-polarised): 98 s on 16 vCPUs (AMD EPYC)"}, {"method": "r²SCAN0", "program": "our DFT code", "values": {"magnetic order": "none", "net spin moment": 0.0}, "volume_above_measured_percent": 0.2, "vCPU_hours": 1.3, "longest_run": "Our DFT code, r²SCAN0 single point (6 atoms, 5×5×5 k-mesh, spin-polarised): 1.8 min on 16 vCPUs (Intel Xeon)"}, {"method": "r²SCANh", "program": "our DFT code", "values": {"magnetic order": "none", "net spin moment": 0.0}, "volume_above_measured_percent": 1.1, "vCPU_hours": 1.1, "longest_run": "Our DFT code, r²SCANh relaxation (6 atoms, 5×5×5 k-mesh, 4 steps): 2.2 min on 16 vCPUs (Intel Xeon)"}]}, "without_a_value": [{"methods": ["r²SCAN-L in VASP"], "why": "Our set-up doesn't run it."}, {"methods": ["OFR2 in VASP"], "why": "Our set-up doesn't run it."}]}